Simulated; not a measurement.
{"formula": "Cd4ZnS5", "space_group": "R3m", "property": "point defect", "of": {"defect": "N on S's site", "site": ["S", "3a", 0, 0, 0.6484]}, "method": {"name": "r²SCAN supercell at one k-point, searched from several starting structures in PBEsol, corrected for its size, and set against HSE06's band edges", "program": "VASP 6.6.1, with our DFT code for the band edges and the permittivity, and pydefect 0.10.1 for the correction", "known_error": "Twenty-four acceptors' levels were 0.26 eV from measured ones on average, and mostly too deep, and localised holes were up to 0.8 eV too deep; formation energies were 0.5 eV off for Schottky and Frenkel pairs, nearly all in halides, and a like calculation of neutral oxygen vacancies was 0.8 eV off."}, "notes": ["N₂ is taken as no richer than at 1000 K and 1 bar, and all else is at 0 K.", "The remaining notes are on the crystal's structure and ground state.", "The gap in r²SCAN is typically 20 to 30% too narrow, by our tests."], "caution": "Some of these results are doubtful; see the notes after them.", "values": {"host_band_gap_eV": 2.2, "stable_charges": null, "transition_levels": [{"charges": "+2/+1", "above_valence_band_eV": null, "below_conduction_band_eV": null}, {"charges": "+1/0", "above_valence_band_eV": null, "below_conduction_band_eV": null}, {"charges": "0/-1", "above_valence_band_eV": 0.73, "below_conduction_band_eV": 1.47, "kind": "hole localised at the defect"}], "formation_energy_with_fermi_level_at_valence_band_top_eV": {"+3": 3.28, "+2": 2.94, "+1": null, "0": 3.29, "-1": 4.02}, "formation_energy_with_fermi_level_in_mid_gap_eV": 2.92, "growth_for_these_energies": {"favours_the_defect": "most", "chemical_potentials_from_elements_at_0_K_eV": {"N": -1.03, "S": -1.62}, "in_equilibrium_with": ["the phases into which the crystal would decompose, in its place", "elemental Cd", "N₂ gas at 1000 K and 1 bar", "solid CdS from the Materials Project"]}, "unpaired_electrons": {"+2": 1, "+1": 0, "0": 1, "-1": 0}}, "structure": {"cell": {"a": 4.078, "c": 50.371}, "sites": [["Cd", "3a", 0, 0, 0], ["Cd", "3a", 0, 0, 0.1963], ["Cd", "3a", 0, 0, 0.4019], ["Cd", "3a", 0, 0, 0.5981], ["Zn", "3a", 0, 0, 0.7988], ["S", "3a", 0, 0, 0.0503], ["S", "3a", 0, 0, 0.2465], ["S", "3a", 0, 0, 0.4524], ["S", "3a", 0, 0, 0.6484], ["S", "3a", 0, 0, 0.8449]], "relaxed_in": "r²SCAN", "starting_structure": "a calculated one from the Alexandria database"}, "ground_state": {"method": "r²SCAN", "program": "our DFT code", "energy_above_hull_meV_per_atom": 24, "magnetic_order": "none"}, "notes_on_the_results": {"notes": ["Charges from +3 to −1 were calculated, in a supercell of 70 atoms whose images lie 10.8 Å apart. There, at one mean-value k-point, away from Γ, VASP relaxed 19 defect structures with PBEsol, and then, with r²SCAN, the best at each charge that the defect held. A relaxation stops, often at its first step in the second functional, once it is predicted to gain under 4 meV more in the first or 8 meV in the second, and that gain is counted. One that runs out of steps may have up to 50 meV left. The size correction (after Kumagai and Oba) uses a static permittivity of 8.9 to 9.4 by axis. Of three sites it is on the one that is lowest at a charge of −1, by 0.03 and 0.09 eV in PBEsol. Its other charges were started only there, and on another site its levels may differ. Of the five sites that S has, only three were calculated.", "Aligned by the mean electrostatic potential, HSE06's valence-band top lies 0.39 eV below r²SCAN's, and its conduction-band bottom 0.19 eV above r²SCAN's, whose gap is 1.61 eV with the supercell's settings. Unless it is said below, a deep level stays put while those edges move, so its depth changes by that edge's shift.", "The charges' crossing (+2/−1) lies 0.36 eV above the valence-band top. At the level (0/−1) the hole is localised on a single N (one with 4 Cd neighbours). Its energy is taken from the orbital that it empties, in the distorted cell with that orbital filled, since r²SCAN would spread it out, and moves with the valence-band top from r²SCAN to HSE06. In our tests holes that spread this far over their neighbours came out 0.2 to 0.3 eV too deep in a cell of the usual size.", "At a charge of −1, it has 4 Cd at 2.16 Å, where S had 4 Cd at 2.53 Å. At a charge of +2, with one unpaired electron and 85% of the atoms' spin on one N and one S, it has 1 S at 1.68 Å and 3 Cd at 2.33 to 2.40 Å, where S had 4 Cd at 2.53 Å (of which 1 Cd is now 4.51 Å away), and lies 1.3 Å off the site, and one S atom has moved 1.3 Å towards the defect's site. At a charge of 0 the defect has the localised hole. 41% of its orbital is on one N, with 15% in all on two Cd and 14% in all on two S nearby. The N's 4 bonds to Cd, of 2.16 Å, lengthen by between 0.03 and 0.09 Å.", "These energies put the crystal 24 meV per atom above its competing phases of other formulas, which is within the functional's error, so it is taken as level with them, which narrows the chemical potentials' range or fixes them.", "The following capture's numbers are only for information, and aren't settled, since the carrier is loosely trapped, and in GaN such a one's emission came out 0.8 eV too low. At a charge of 0 the defect can capture an electron from the conduction-band bottom, which frees 1.47 eV. The atoms then move, by 2.6 amu^½ Å in mass-weighted distance, and give 0.32 eV to phonons, so the emission peaks at 1.15 eV. Of that relaxation, 0.12 eV is the correction for the cell's size, mostly for the ions' polarisation beyond it. The motion and its forces are only those within the cell. By the forces that set off that motion, the phonons' mean energy is 30 meV, and so the Huang–Rhys factor is 10. That makes the band 0.23 eV wide at half its height in the cold, and 0.32 eV at 300 K. The two states' parabolas cross 1.1 eV up, which is the classical barrier to capture without light. Any error in HSE06's gap passes into these energies.", "The closed shell at a charge of +1 came out unstable beside a stable open one, from whose structure it wasn't started. So a lower form or spin of it may have been missed, and its energy and levels aren't settled.", "These numbers aren't settled, and are only for information. The charges that came out stable are +2, 0 and −1. With the Fermi level at the valence-band top, the formation energy came out at 3.37 eV at a charge of +1. Counted from the valence-band top, the runs put the level (+2/0) at 0.17 eV.", "Its structure at a charge of +1 isn't described here, and may differ by bonds that are broken or made. Only the nearest neighbours are listed, so longer bonds may be left out."]}, "run_times": {"this_property": ["Our DFT code, r²SCAN single point (10 atoms, 49 k-points): 5 s on 4 vCPUs (AMD EPYC 9R45).", "Our DFT code, HSE06 single point (10 atoms, 49 k-points): 45 s on 16 vCPUs (AMD EPYC).", "Our DFT code, r²SCAN single point with band energies (10 atoms, 100 k-points, bands at 4 k-points): 14 s on 4 vCPUs (Intel Xeon 6975P-C).", "Our DFT code, r²SCAN DFPT Γ-point phonons, permittivity and Born charges with their ground state (10 atoms, 100 k-points, further k-points of its own for the field's response): 55 s on 16 vCPUs (AMD EPYC).", "pydefect, finite-size charge corrections, 27 runs: 2 to 4 s each on 4 vCPUs, summing to 69 s.", "Its runs, timed or not, include those on the perfect crystal, and any on an element, but not those behind its hull of competing phases."]}}